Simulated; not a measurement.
{"formula": "C17H20AlNS", "space_group": "P-1", "property": "relaxed structure and formation energy", "method": {"name": "r²SCAN+rVV10", "program": "dft", "known_error": "On molecular and organic crystals with hydrogen in our tests, none with a Hubbard U, it put 14 formation energies 0.1 eV per atom below their measured enthalpies, and made volumes 5% too small, on average. Its competing phases and elements may have used any of our builds. Put on one zero, their energies agreed within 0.13 meV per atom in nine of ten, but about one magnetic run in fifty ended in another state."}, "notes": ["The hull is built from a list of measured and predicted phases of these elements, in the same method. Most of those were relaxed by a learned potential and then loosely by DFT, which in a few left the potential's cell as it was.", "The formation energy leaves out zero-point energy, which matters with so much hydrogen.", "The cohesive energy is relative to free atoms, and not to free molecules.", "An organic compound can lie far above the hull and still keep, since its bonds change only over high barriers.", "The groups are judged by their atoms' distances, and leave out bonds to metals.", "A label such as H1 counts that element's sites, in the structure's order.", "Our list of phases has no other structure of this formula, so none was compared.", "In a crystal of molecules, the gap in r²SCAN+rVV10 was typically 35 to 45% narrower than by G₀W₀ in our tests."], "values": {"formation_energy_eV_per_atom": -0.064, "energy_above_hull_meV_per_atom": 188, "cohesive_energy_eV_per_atom": 4.8, "band_gap_eV": 2.83, "gap_is_direct": false, "least_direct_gap_eV": 2.85, "density_g_per_cm3": 1.29, "volume_Å3_per_atom": 9.61, "magnetic_order": "none", "covalent_groups_of_non_metals_per_formula_unit": {"C14H11NS": 1, "CH3": 3}, "dimensions_of_bonding": 0, "is_polar": false, "nearest_neighbours_Å": {"H–C": 1.08, "N–C": 1.32, "C–C": 1.38, "C–S": 1.73, "Al–C": 1.98}, "neighbours": {"N": "2 C at 1.32 and 1.39 Å (111° apart) and 1 Al at 2.05 Å", "H1, H2, H3, H4, H5, H6, H7, H8, H9, H10, H11, H12, H13, H14, H15, H16, H17, H18, H19 and H20": "1 C at 1.08 to 1.10 Å", "Al": "3 C (1 at 1.98, 1 at 1.99 and 1 at 2.00 Å) and 1 N at 2.05 Å [AlC₃N tetrahedron, angles 101 to 118°]", "C1": "1 N at 1.39 Å and 2 C at 1.40 and 1.41 Å", "C2, C3, C6, C7, C8, C10, C13 and C15": "1 H at 1.08 to 1.09 Å and 2 C at 1.38 to 1.40 Å (C–C–C 118 to 121°)", "C4": "1 N at 1.32 Å, 1 C at 1.45 Å (N–C–C 126°) and 1 S at 1.73 Å", "C5": "2 C at 1.39 and 1.41 Å (122° apart) and 1 S at 1.73 Å", "C9 and C14": "3 C at 1.40 to 1.49 Å", "C11, C12 and C17": "3 H at 1.09 to 1.10 Å and 1 Al at 1.98 to 2.00 Å", "C16": "3 H at 1.09 Å and 1 C at 1.49 Å", "S": "2 C at 1.73 Å (90° apart)"}, "lowest_mixture_of_other_formulas": [{"formula": "CH4", "space_group": "I-43m", "share_of_atoms": 0.562, "formation_energy_eV_per_atom": -0.258, "structure_is_from": "the Materials Project"}, {"formula": "C", "share_of_atoms": 0.312}, {"formula": "(NH4)2S", "space_group": "Fm-3m", "share_of_atoms": 0.069, "formation_energy_eV_per_atom": -0.377, "structure_is_from": "OQMD"}, {"formula": "Al2S3", "space_group": "I4_1/amd", "share_of_atoms": 0.031, "formation_energy_eV_per_atom": -1.26, "structure_is_from": "the Materials Project"}, {"formula": "AlN", "space_group": "P6_3mc", "share_of_atoms": 0.025, "formation_energy_eV_per_atom": -1.678, "structure_is_from": "the Materials Project"}], "energy_above_that_mixture_meV_per_atom": 188}, "structure": {"cell": {"a": 8.34, "b": 10.114, "c": 11.045, "alpha": 61.97, "beta": 72.32, "gamma": 72.11}, "sites": [["N", "2i", 0.0055, 0.152, 0.2456], ["H", "2i", 0.0429, 0.2799, 0.8705], ["H", "2i", 0.0589, 0.7512, 0.5484], ["H", "2i", 0.152, 0.4537, 0.2691], ["H", "2i", 0.1663, 0.5531, 0.458], ["H", "2i", 0.1294, 0.4855, 0.1037], ["H", "2i", 0.1823, 0.0861, 0.5141], ["H", "2i", 0.2202, 0.695, 0.2015], ["H", "2i", 0.2536, 0.8916, 0.2612], ["H", "2i", 0.2809, 0.0565, 0.8851], ["H", "2i", 0.2611, 0.9351, 0.462], ["H", "2i", 0.2918, 0.2674, 0.5239], ["H", "2i", 0.3352, 0.4445, 0.1391], ["H", "2i", 0.3576, 0.48, 0.8714], ["H", "2i", 0.3095, 0.1705, 1.0078], ["H", "2i", 0.4011, 0.0437, 0.4458], ["H", "2i", 0.4506, 0.0233, 0.1112], ["H", "2i", 0.4693, 0.2858, 0.7767], ["H", "2i", 0.4903, 0.3261, 0.4565], ["H", "2i", 0.454, 0.1793, 0.6256], ["H", "2i", 0.4843, 0.212, 0.0306], ["Al", "2i", 0.2331, 0.1931, 0.2424], ["C", "2i", 0.0064, 0.0307, 0.2183], ["C", "2i", 0.0313, 0.192, 0.8456], ["C", "2i", 0.1184, 0.7938, 0.1957], ["C", "2i", 0.1444, 0.7527, 0.7618], ["C", "2i", 0.1452, 0.9584, 0.8198], ["C", "2i", 0.1466, 0.6479, 0.5998], ["C", "2i", 0.1386, 0.9036, 0.2281], ["C", "2i", 0.1648, 0.0682, 0.8535], ["C", "2i", 0.1995, 0.6292, 0.7168], ["C", "2i", 0.209, 0.5371, 0.5483], ["C", "2i", 0.2073, 0.4152, 0.185], ["C", "2i", 0.2726, 0.0515, 0.4337], ["C", "2i", 0.3174, 0.4976, 0.7793], ["C", "2i", 0.3268, 0.4054, 0.6099], ["C", "2i", 0.3799, 0.3881, 0.7258], ["C", "2i", 0.394, 0.2878, 0.5518], ["C", "2i", 0.385, 0.1422, 0.0854], ["S", "2i", 0.2905, 0.7973, 0.8126]], "relaxed_in": "r²SCAN+rVV10", "before_relaxation": {"source": "a measured one from the Crystallography Open Database", "space_group": "P-1", "cell": {"a": 8.481, "b": 10.265, "c": 11.18, "alpha": 63.42, "beta": 72.13, "gamma": 72.8}, "sites": [["N", "2i", 0.0135, 0.1514, 0.2439], ["H", "2i", 0.0359, 0.2629, 0.8698], ["H", "2i", 0.0714, 0.7441, 0.5488], ["H", "2i", 0.12, 0.4399, 0.2577], ["H", "2i", 0.1721, 0.5626, 0.4617], ["H", "2i", 0.1788, 0.4669, 0.1025], ["H", "2i", 0.1873, 0.079, 0.4904], ["H", "2i", 0.2108, 0.7215, 0.1863], ["H", "2i", 0.2463, 0.9038, 0.2385], ["H", "2i", 0.2578, 0.0656, 0.8713], ["H", "2i", 0.2883, 0.9581, 0.4318], ["H", "2i", 0.2928, 0.2682, 0.539], ["H", "2i", 0.3117, 0.4344, 0.1883], ["H", "2i", 0.333, 0.4967, 0.8479], ["H", "2i", 0.345, 0.217, 0.9991], ["H", "2i", 0.3821, 0.0682, 0.4328], ["H", "2i", 0.397, 0.0519, 0.097], ["H", "2i", 0.4355, 0.3181, 0.7574], ["H", "2i", 0.4458, 0.3475, 0.4477], ["H", "2i", 0.4582, 0.2245, 0.5939], ["H", "2i", 0.4996, 0.1711, 0.0678], ["Al", "2i", 0.2368, 0.1972, 0.2391], ["C", "2i", 0.0138, 0.031, 0.2147], ["C", "2i", 0.0254, 0.1888, 0.8481], ["C", "2i", 0.124, 0.8022, 0.1852], ["C", "2i", 0.1356, 0.7613, 0.756], ["C", "2i", 0.1364, 0.9627, 0.8162], ["C", "2i", 0.1438, 0.6583, 0.5915], ["C", "2i", 0.146, 0.9107, 0.2166], ["C", "2i", 0.1579, 0.0717, 0.8493], ["C", "2i", 0.1903, 0.6395, 0.7083], ["C", "2i", 0.2054, 0.5494, 0.5388], ["C", "2i", 0.2081, 0.4123, 0.1907], ["C", "2i", 0.2791, 0.0577, 0.422], ["C", "2i", 0.3007, 0.5106, 0.77], ["C", "2i", 0.3156, 0.4212, 0.5991], ["C", "2i", 0.362, 0.4035, 0.7155], ["C", "2i", 0.3844, 0.3047, 0.5395], ["C", "2i", 0.3894, 0.1536, 0.0801], ["S", "2i", 0.2817, 0.8089, 0.801]]}}, "measured": ["Measured at 150 K: a = 8.481 Å, b = 10.265 Å, c = 11.180 Å, α = 63.42°, β = 72.13° and γ = 72.80° (Huang et al., Polym. Chem., 2016; COD 1543386). The relaxed volume is 5.6% smaller. In the measured cell, the relaxed fractional coordinates put every atom but H within 0.21 Å of its measured place, and every H within 0.60 Å. A measured place of H is often rough, above all where it was found with X-rays, which hardly see H and put it too near the atom that it is bonded to."], "notes_on_the_results": {"notes": ["DFT reaches this structure both by itself and after a learned potential has taken the relaxation's first steps. No distortion of lower symmetry was looked for, except any that an order of spins or orbitals brings, so the crystal may be unstable against one.", "Its volume ends 6% smaller than in the measured structure from which it began. The calculation leaves out thermal and zero-point expansion.", "The strongest bonds, judged by their lengths, form separate AlC₁₇NH₂₀S groups, and the shortest contact between those is H–H at 2.06 Å. Between atoms other than H it is C–C at 3.31 Å.", "The formation energy is relative to N₂ molecules, H₂ molecules, fcc Al, graphite and orthorhombic S₈.", "No moments survive from a start with parallel spins.", "The band gap is indirect, from Γ to the zone-boundary point k = (0.5, 0, 0.5). The least direct gap lies at Γ. Here k is in the reciprocal axes of the conventional cell."]}, "run_times": {"relaxation_and_ground_state": ["The learned potential PET-MAD, first guess at the structure, which DFT may not use (80 atoms): 73 s on 4 vCPUs (AMD EPYC).", "r²SCAN+rVV10 single point, 2 runs (80 atoms, 12 k-points, spin-polarised): 11 to 33 s each on 16 vCPUs.", "r²SCAN+rVV10 relaxation, 3 runs (80 atoms): from 18 s (8 k-points, 11 steps) to 1.7 min (12 k-points, 16 steps) on 16 vCPUs, summing to 2.5 min.", "r²SCAN+rVV10 single point with band energies, 2 runs (80 atoms, 12 k-points): 19 s (bands at 82 k-points) and 34 s (bands at 51 k-points) on 16 vCPUs.", "Together these used 70 vCPU-minutes."]}}